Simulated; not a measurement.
{"formula": "KCu4AsS4", "space_group": "P2_1", "property": "the gap and the moments in HISS, a hybrid with two range separations", "method": {"name": "a middle-range hybrid, starting from the crystal as relaxed in r²SCAN", "program": "dft", "run_in": "HISS", "in_general": "HISS has exact exchange only at middle range (Lucero et al., 2012). Spin–orbit coupling and zero-point motion are left out. Allowing for those, in our tests it usually beat HSE06 in main-group semiconductors above 1.5 eV (tetrahedral ones mostly within 0.3), copper and silver halides, and wide-gap ionic crystals, though there it stays too narrow. Narrower gaps were too wide, and transition-metal oxides' by up to 3 eV. The DFT code gives the levels and the moments, and our own scripts find the band edges among them.", "caveats": ["The authors of HISS fitted its three parameters partly to the band gaps of a small set of solids, and this crystal may have been among them."]}, "notes": ["The DFT code calculated the crystal as relaxed in r²SCAN, with no atom moved, in HISS, which has exact exchange only at middle range, on PBE: at most 36%, where two electrons are 0.8 Å apart, and none where they meet or are far apart."], "values": {"band_gap_by_HISS_in_eV": 2.63, "excess_of_the_least_direct_gap_over_the_band_gap_by_HISS_in_eV": 0.02}, "structure": {"cell": {"a": 6.498, "b": 6.388, "c": 9.571, "beta": 102.97}, "sites": [["K", "2a", 0.1749, 0, 0.1363], ["Cu", "2a", 0.1347, 0.4907, 0.3889], ["Cu", "2a", 0.2065, 0.143, 0.5462], ["Cu", "2a", 0.4242, 0.1156, 0.8739], ["Cu", "2a", 0.48, 0.8543, 0.514], ["As", "2a", 0.3014, 0.6392, 0.7474], ["S", "2a", 0.0375, 0.4421, 0.6017], ["S", "2a", 0.1138, 0.9059, 0.8082], ["S", "2a", 0.3438, 0.4379, 0.9481], ["S", "2a", 0.4391, 0.622, 0.341]], "relaxed_in": "r²SCAN", "starting_structure": "a measured one from the Crystallography Open Database"}, "notes_on_the_results": {"notes": ["Band gap (HISS): 2.63 eV, indirect, from a point near k = (0.15, 0, −0.1) to the zone-boundary point k = (0, 0, 0.5). The least direct gap is 2.65 eV, at the zone-boundary point k = (0, 0, 0.5). r²SCAN's own gap is 1.43 eV, and its least direct gap is 1.47 eV. Here k is in the reciprocal axes of the conventional cell."]}, "run_times": {"this_calculation": ["HISS single point with band energies (20 atoms, 48 k-points, bands at 7 k-points): 4.1 min on 32 vCPUs (AMD EPYC)."]}}